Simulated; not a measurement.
{"material": "Imm2 Cu₂SnTe₃(101) on P6₃/mmc Ho(0001)", "family": "joints between two conductors", "design": {"substrate": "Ho", "film": "Cu2SnTe3", "fit": 1}, "method": "One abrupt interface between two stoichiometric slabs in vacuum, at 0 K, with the film strained to the substrate. Indices are on the axes of each space group's standard setting. Each crystal was relaxed beforehand in r²SCAN+rVV10 in VASP. The learned potential PET-MAD ranked its faces and endings, and with D3 chose the arrangement, and but for magnetic metals and some other magnets set the film's thinning and inner displacements and each slab's far face, which DFT holds as they are. r²SCAN+rVV10 in our DFT code (PAW, 480 eV, dipole correction) relaxed up to 6 Å on each side of the interface, and the same atoms of each slab alone, for up to three pairs of endings. The values are those of the pair with the highest work of separation less the cost of its two cuts, which is the potential's less what the bare slabs gain in DFT.", "check_against_measurements": {"summary": "The works were compared with published values for 30 pairs. The 6 pairs of solid elements, whose values rest on estimated surface energies, were 0.27 J/m² off (root mean square), but the 24 of a metal on a carbide, nitride or boride, mostly measured as liquid drops and then raised by 28% (the median by which the solid metals' calculated surface energies exceed their liquids' measured surface tensions), were 1.3 J/m² too high on average, and their differences hardly beat predicting none (1.15 against 1.26 J/m²). The work functions of 41 faces, nearly all of elements, were 0.31 eV off, and 0.11 eV too low on average. Works between other compounds, and the distance, are unchecked. About a fifth of the library was added after this comparison: most of its magnets, ordered alloys and semimetals, every crystal of over 24 atoms, and those with Pr, Nd or a noble gas.", "properties": {"work of separation": {"bar": "missed, with an error in a change of 1.18 J/m², against a bar of 0.45 and 1.44 for predicting no change", "least_change_taken_as_resolved": "1.45 J/m²"}, "contact potential": {"bar": "missed, with an error in a change of 0.41 eV, against a bar of 0.30 and 0.82 for predicting no change", "least_change_taken_as_resolved": "0.45 eV"}}}, "known_limit": "Where our DFT code holds a lanthanide's 4f shell in the core, it uses pslibrary's PAW files with an added f projector. That projector was set by agreement with VASP, so a repeat in VASP isn't wholly independent.", "warnings": ["The 4f electrons of Ho are held in the core, as for a trivalent atom, by pslibrary's PAW files with an added f projector that was set by agreement with VASP.", "Nothing tests how far the two crystals would react in time, or whether this interface could be grown. Other faces, endings or oxygen contents can give very different values."], "caution": "Some of these results are doubtful; see the notes after them.", "substrate": {"formula": "Ho", "space_group": "P6_3/mmc", "lattice_lengths_A": [3.595, 3.595, 5.544], "face": "(0001)", "cells_in_the_ending": 1, "outer_planes_before_relaxing": "Ho, Ho at 2.8 Å", "bare_work_function_eV": 3.36}, "film": {"formula": "Cu2SnTe3", "space_group": "Imm2", "lattice_lengths_A": [4.349, 12.919, 6.039], "face": "(101)", "cells_in_the_ending": 1, "outer_planes_before_relaxing": "Cu₂Sn, Te₃ at 0.9 Å", "on_the_relaxed_bare_face": "each element's outermost atom lies at a depth of 0.0 Å for Sn, 1.2 Å for Cu and 1.3 Å for Te", "note": "The lattice lengths are the unstrained crystal's, and the bare levels the strained film's.", "bare_work_function_eV": 4.45}, "fit": "3 cells of Cu₂SnTe₃(101) on 13 of Ho(0001), with [010] along [7-5-20], in 145.5 Å² and 137 atoms; the film is strained by +0.5% and +0.3% in the plane and −0.2% along its normal", "values": {"work_of_separation_J_per_m2": 2.49, "shortest_distance_across_A": 2.66, "contact_potential_eV": 1.09}, "standard_errors": {}, "definitions": {"work_of_separation_J_per_m2": "The energy to part the interface into two relaxed slabs, with the film still strained.", "shortest_distance_across_A": "The shortest distance between an atom of the substrate and one of the film.", "contact_potential_eV": "The film's work function less the substrate's, on the bare faces that join."}, "search": ["the learned potential PET-MAD, with D3's dispersion, relaxed 32 placings, and has a work of separation of 2.34 J/m² for this one", "Ho ends, before relaxing and in one cell of its face, in Ho, Ho at 2.8 Å", "Cu₂SnTe₃ ends, before relaxing and in one cell of its face, in Cu₂Sn, Te₃ at 0.9 Å", "the potential has no spin, and was given Y in place of Ho"], "other_endings": [], "bonding": "shortest distance across 2.66 Å (Cu–Ho, the film's atom first); contacts within 1.17 times their covalent radii and 0.7 Å of both atoms' shortest: Cu–Ho 15.1 per nm² at 2.66–3.26 Å, Te–Ho 17.9 per nm² at 2.99–3.41 Å, Sn–Ho 4.8 per nm² at 3.15–3.50 Å", "structure": {"cell_A": [[-3.595, 12.452, 0.0], [-8.987, -9.339, 0.0], [0.0, 0.0, 38.4]], "symbols": "Ho Ho Ho Ho Ho Ho Ho Ho Ho Ho Ho Ho Ho Ho Ho Ho Ho Ho Ho Ho Ho Ho Ho Ho Ho Ho Ho Ho Ho Ho Ho Ho Ho Ho Ho Ho Ho Ho Ho Ho Ho Ho Ho Ho Ho Ho Ho Ho Ho Ho Ho Ho Ho Ho Ho Ho Ho Ho Ho Ho Ho Ho Ho Ho Ho Te Te Te Sn Cu Cu Te Te Te Sn Cu Cu Te Te Te Sn Cu Cu Te Te Te Sn Cu Cu Te Te Te Sn Cu Cu Te Te Te Sn Cu Cu Te Te Te Sn Cu Cu Te Te Te Sn Cu Cu Te Te Te Sn Cu Cu Te Te Te Sn Cu Cu Te Te Te Sn Cu Cu Te Te Te Sn Cu Cu", "substrate_atoms": 65, "positions_from_the_learned_potential_A": [[-5.39, -5.2, 6.89], [-7.19, -4.15, 9.64], [-5.39, -5.19, 12.52], [-7.23, -4.25, 15.41], [-8.49, 7.01, 18.7], [-7.19, -2.09, 6.89], [-8.99, -1.04, 9.64], [-7.19, -2.08, 12.52], [-8.89, -0.98, 15.81], [-6.98, -2.62, 18.39], [-8.99, 1.02, 6.89], [-10.78, 2.07, 9.64], [-8.99, 1.04, 12.52], [-10.64, 2.18, 15.48], [-9.02, 1.64, 18.76], [-3.59, -2.09, 6.89], [-5.39, -1.04, 9.64], [-3.59, -2.08, 12.52], [-5.33, -1.18, 15.41], [-3.38, -2.3, 18.59], [-5.39, 1.02, 6.89], [-7.19, 2.07, 9.64], [-5.39, 1.04, 12.52], [-7.13, 1.95, 15.21], [-5.62, 0.76, 18.2], [-7.19, 4.14, 6.89], [-8.99, 5.19, 9.64], [-7.19, 4.15, 12.52], [-9.08, 5.27, 15.28], [-7.18, 4.11, 17.55], [-1.8, 1.02, 6.89], [-3.59, 2.07, 9.64], [-1.8, 1.04, 12.52], [-3.62, 2.05, 15.5], [-2.03, 1.16, 18.98], [-3.59, 4.14, 6.89], [-5.39, 5.19, 9.64], [-3.59, 4.15, 12.52], [-5.34, 5.23, 15.12], [-3.99, 4.05, 18.22], [-5.39, 7.25, 6.89], [-7.19, 8.3, 9.64], [-5.39, 7.26, 12.52], [-7.22, 8.27, 15.48], [-5.23, 7.16, 17.98], [-10.78, 4.14, 6.89], [-8.99, -7.27, 9.64], [-10.78, 4.15, 12.52], [-9.1, -7.35, 15.4], [-10.89, 4.58, 18.39], [-8.99, -5.2, 6.89], [-1.8, 5.19, 9.64], [-8.99, -5.19, 12.52], [-1.88, 5.3, 15.33], [-9.34, -5.2, 18.01], [-10.78, -2.09, 6.89], [-3.59, 8.3, 9.64], [-10.78, -2.08, 12.52], [-3.52, 8.42, 15.34], [-10.92, -2.08, 18.39], [-3.59, 10.36, 6.89], [-1.8, -1.04, 9.64], [-3.59, 10.38, 12.52], [-1.82, -1.02, 15.52], [-3.42, 10.63, 18.21], [-4.69, 3.66, 31.5], [-9.56, -6.44, 31.51], [-3.28, -0.28, 31.51], [-11.23, 4.17, 30.75], [-2.85, 2.1, 30.61], [-7.05, 3.13, 30.61], [-8.89, -4.31, 28.04], [-2.99, 2.23, 28.04], [-11.07, 4.22, 27.85], [-1.14, 0.35, 27.17], [-5.24, 1.47, 27.1], [-2.2, 4.47, 27.09], [-2.36, 4.34, 24.54], [-7.22, -5.75, 24.54], [-1.02, 0.42, 24.29], [-9.01, 4.82, 23.47], [-9.48, -6.48, 23.63], [-4.61, 3.73, 23.58], [-4.05, 2.57, 21.04], [-9.03, -6.86, 20.95], [-8.56, 4.37, 20.41], [-3.77, 6.07, 20.8], [-2.05, 4.09, 20.23], [-7.34, -5.17, 19.93], [-11.88, 1.59, 31.5], [-7.76, 0.82, 31.51], [-10.47, -2.35, 31.51], [-5.84, -1.02, 30.75], [-10.04, 0.02, 30.61], [-5.25, 10.4, 30.61], [-7.09, 2.96, 28.04], [-10.18, 0.15, 28.04], [-5.68, -0.97, 27.85], [-8.33, -1.73, 27.17], [-3.44, 8.74, 27.1], [-9.39, 2.39, 27.09], [-9.55, 2.26, 24.54], [-5.43, 1.52, 24.54], [-8.28, -1.75, 24.29], [-3.67, -0.39, 23.6], [-7.7, 0.68, 23.77], [-11.87, 1.75, 23.62], [-10.78, -0.04, 20.81], [-7.24, 0.54, 21.14], [-1.51, -1.29, 20.83], [-11.37, 2.82, 21.13], [-8.66, -0.9, 19.55], [-6.42, 2.79, 19.95], [-6.48, -3.6, 31.5], [-5.96, 8.09, 31.51], [-8.67, 4.91, 31.51], [-4.04, 6.25, 30.75], [-8.24, 7.29, 30.61], [-8.84, -4.13, 30.61], [-5.29, 10.22, 28.04], [-8.38, 7.42, 28.04], [-3.89, 6.3, 27.85], [-6.53, 5.54, 27.17], [-7.04, -5.79, 27.1], [-4.0, -2.8, 27.09], [-4.15, -2.93, 24.54], [-3.63, 8.78, 24.54], [-6.33, 5.52, 24.29], [-2.03, 6.83, 23.22], [-5.89, 7.99, 23.69], [-6.48, -3.47, 23.66], [-5.67, -3.41, 21.01], [-6.34, 7.62, 21.05], [-9.14, -3.3, 20.58], [-4.53, -0.49, 20.9], [-6.15, 5.27, 19.89], [-4.19, 8.67, 20.08]], "relaxed_positions_A": [[-5.39, -5.2, 6.89], [-7.19, -4.15, 9.64], [-5.39, -5.19, 12.52], [-7.27, -4.2, 15.21], [-8.44, 6.99, 18.62], [-7.19, -2.09, 6.89], [-8.99, -1.04, 9.64], [-7.19, -2.08, 12.52], [-8.82, -0.93, 15.84], [-6.94, -2.69, 18.24], [-8.99, 1.02, 6.89], [-10.78, 2.07, 9.64], [-8.99, 1.04, 12.52], [-10.59, 2.2, 15.41], [-9.04, 1.64, 18.72], [-3.59, -2.09, 6.89], [-5.39, -1.04, 9.64], [-3.59, -2.08, 12.52], [-5.33, -1.18, 15.32], [-3.29, -2.43, 18.58], [-5.39, 1.02, 6.89], [-7.19, 2.07, 9.64], [-5.39, 1.04, 12.52], [-7.12, 1.96, 15.1], [-5.69, 0.76, 18.08], [-7.19, 4.14, 6.89], [-8.99, 5.19, 9.64], [-7.19, 4.15, 12.52], [-9.11, 5.31, 15.22], [-7.26, 4.06, 17.45], [-1.8, 1.02, 6.89], [-3.59, 2.07, 9.64], [-1.8, 1.04, 12.52], [-3.61, 2.06, 15.41], [-2.08, 1.19, 18.78], [-3.59, 4.14, 6.89], [-5.39, 5.19, 9.64], [-3.59, 4.15, 12.52], [-5.36, 5.21, 15.05], [-4.04, 4.03, 18.09], [-5.39, 7.25, 6.89], [-7.19, 8.3, 9.64], [-5.39, 7.26, 12.52], [-7.26, 8.28, 15.43], [-5.21, 7.13, 17.82], [-10.78, 4.14, 6.89], [-8.99, -7.27, 9.64], [-10.78, 4.15, 12.52], [-9.11, -7.39, 15.33], [-10.86, 4.6, 18.33], [-8.99, -5.2, 6.89], [-1.8, 5.19, 9.64], [-8.99, -5.19, 12.52], [-1.88, 5.31, 15.25], [-9.3, -5.25, 17.83], [-10.78, -2.09, 6.89], [-3.59, 8.3, 9.64], [-10.78, -2.08, 12.52], [-3.49, 8.45, 15.24], [-10.89, -2.11, 18.28], [-3.59, 10.36, 6.89], [-1.8, -1.04, 9.64], [-3.59, 10.38, 12.52], [-1.85, -1.04, 15.39], [-3.42, 10.67, 18.05], [-4.72, 3.6, 31.38], [-9.59, -6.51, 31.39], [-3.32, -0.35, 31.39], [-11.27, 4.1, 30.63], [-2.89, 2.03, 30.49], [-7.08, 3.06, 30.49], [-8.92, -4.38, 27.92], [-3.02, 2.16, 27.92], [-11.11, 4.15, 27.73], [-1.17, 0.28, 27.05], [-5.27, 1.4, 26.98], [-2.23, 4.4, 26.97], [-2.39, 4.27, 24.42], [-7.26, -5.81, 24.42], [-1.03, 0.38, 24.18], [-9.04, 4.76, 23.38], [-9.52, -6.54, 23.49], [-4.65, 3.64, 23.46], [-4.04, 2.64, 20.91], [-9.07, -6.91, 20.8], [-8.52, 4.39, 20.34], [-3.75, 6.1, 20.61], [-2.01, 4.11, 19.99], [-7.35, -5.2, 19.78], [-11.91, 1.52, 31.38], [-7.79, 0.76, 31.39], [-10.51, -2.42, 31.39], [-5.87, -1.08, 30.63], [-10.07, -0.05, 30.49], [-5.28, 10.33, 30.49], [-7.13, 2.89, 27.92], [-10.21, 0.09, 27.92], [-5.72, -1.03, 27.73], [-8.36, -1.8, 27.05], [-3.48, 8.67, 26.98], [-9.42, 2.33, 26.97], [-9.58, 2.19, 24.42], [-5.46, 1.45, 24.42], [-8.33, -1.8, 24.14], [-3.69, -0.45, 23.48], [-7.74, 0.62, 23.63], [-11.91, 1.7, 23.53], [-10.77, -0.1, 20.68], [-7.22, 0.51, 21.02], [-1.44, -1.23, 20.65], [-11.27, 2.78, 21.02], [-8.59, -0.93, 19.35], [-6.42, 2.76, 19.83], [-6.52, -3.67, 31.38], [-6.0, 8.02, 31.39], [-8.71, 4.84, 31.39], [-4.08, 6.18, 30.63], [-8.28, 7.22, 30.49], [-8.88, -4.2, 30.49], [-5.33, 10.15, 27.92], [-8.41, 7.35, 27.92], [-3.92, 6.23, 27.73], [-6.57, 5.47, 27.05], [-7.07, -5.86, 26.98], [-4.03, -2.86, 26.97], [-4.19, -3.0, 24.42], [-3.66, 8.71, 24.42], [-6.36, 5.46, 24.15], [-2.1, 6.75, 23.12], [-5.94, 7.94, 23.59], [-6.52, -3.52, 23.57], [-5.62, -3.38, 20.83], [-6.27, 7.63, 20.93], [-9.1, -3.33, 20.43], [-4.47, -0.45, 20.74], [-6.16, 5.29, 19.74], [-4.17, 8.74, 19.85]], "largest_force_eV_per_A": 0.034}, "notes_on_the_results": {"warnings": ["Cu₂SnTe₃ has few states at its Fermi level, which its faces, strain or doping can therefore move, and it's calculated without spin–orbit coupling.", "The joined cell has rearranged, moving an atom of Cu in Cu₂SnTe₃ by 3.0 Å, and another search could end elsewhere."]}, "run_times": ["structure search with the learned potential PET-MAD and D3 (137 atoms): 273 s on 16 vCPUs (Intel Xeon).", "r²SCAN+rVV10 relaxation of a slab in our DFT code, 3 runs (65 to 137 atoms): 112 to 1,773 s each on 16 vCPUs (Intel Xeon).", "r²SCAN+rVV10 single point of a slab in our DFT code (137 atoms): 736 s on 60 vCPUs (Intel Xeon).", "r²SCAN+rVV10 single point of a slab in our DFT code, 2 runs (65 to 72 atoms): 262 to 365 s each on 16 vCPUs (Intel Xeon)."]}